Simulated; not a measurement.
{"formula": "YZn11Ga", "space_group": "C2/m", "property": "plasma frequency and Fermi velocity", "method": {"name": "r²SCAN", "program": "The DFT code and BoltzTraP2 26.3.1", "known_error": "In our tests on 28 metals, its plasma frequencies missed the measured ones by 13% in the median and were mostly too high, most of all in the magnets Fe and FeSn, at 1.7 and 2.6 times the measured."}, "notes": ["BoltzTraP2 interpolated the bands from 2390 irreducible k-points. The sums over the Fermi surface are at 300 K, without spin–orbit coupling. The plasma frequency is Drude's, unscreened. All electrons are taken to have one mean free path λ, which isn't calculated. Correlations that make electrons heavier are left out."], "structure": {"cell": {"a": 5.214, "b": 12.365, "c": 6.696, "beta": 112.91}, "sites": [["Y", "2a", 0, 0, 0], ["Zn", "2c", 0, 0, 0.5], ["Zn", "4e", 0.25, 0.25, 0], ["Zn", "8j", 0.1118, 0.3903, 0.2166], ["Zn", "8j", 0.1665, 0.1789, 0.3538], ["Ga", "2d", 0, 0.5, 0.5]], "relaxed_in": "r²SCAN", "starting_structure": "a calculated one from the Alexandria database"}, "values": {"plasma_frequency_eV": 5.81, "rms_fermi_velocity_1e5_m_per_s": 9.62, "resistivity_times_mean_free_path_1e-16_ohm_m2": 15.0, "lowest_plasma_frequency_eV": 5.19, "highest_plasma_frequency_eV": 6.85, "resistivity_times_mean_free_path_along_best_axis_1e-16_ohm_m2": 11.2, "resistivity_times_mean_free_path_along_worst_axis_1e-16_ohm_m2": 18.1}, "ground_state": {"method": "r²SCAN", "program": "dft", "energy_above_hull_meV_per_atom": 21, "magnetic_order": "none"}, "notes_on_the_results": {"notes": ["The plasma frequency is 6.85 eV at 3° from a, 5.23 at 3° from the normal to the ab plane and 5.19 along b, with a root mean square of 5.81. On their own k-mesh, these sums have 0.21 states per eV and atom at the Fermi level.", "The resistivity times λ is 11.2 × 10⁻¹⁶ Ω m² at 3° from a, 17.9 at 3° from the normal to the ab plane and 18.1 along b, with a harmonic mean of 15.0."]}, "run_times": {"this_property": ["r²SCAN single point with band energies, 7 runs (13 atoms, 240 k-points): from 8 s (bands at 125 k-points) to 63 s (bands at 2,390 k-points) on 16 vCPUs (AMD EPYC), summing to 3.1 min.", "BoltzTraP2, band interpolation and Boltzmann transport, 4 runs (13 atoms, 4 bands): from 9 s (318 irreducible k-points) to 40 s (2,390 irreducible k-points) on 4 vCPUs (AMD EPYC), summing to 71 s.", "Together these used 54 vCPU-minutes."]}}